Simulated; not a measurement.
{"formula": "LaPdHg", "space_group": "P-62m", "property": "electron–phonon coupling and superconductivity", "method": {"name": "Harmonic phonons and their coupling to the electrons by linear response in r²SCAN, without spin–orbit coupling, and then the isotropic Eliashberg equations, with an assumed μ* of 0.13, the conventional value (arXiv:cond-mat/9604124), which we take at the phonons' root mean square energy", "program": "dft", "known_error": "In our tests on 39 superconductors it gave 0.3 to 5.5 times the measured transition temperature, and typically 1.3 times, on 20 its λ was typically 1.5 times the value inferred from experiment, and a few metals that hardly superconduct, or don't, got transitions of up to 12 K."}, "notes": ["The mesh of phonons stands for a supercell 12 Å wide. The electrons' smearing of 0.4 eV, with which the phonons were calculated, can hide a weak charge-density wave. For the sums over the Fermi surface, the phonons and their coupling were interpolated onto a much denser mesh.", "Spin fluctuations are left out, and if they are strong here they would lower the transition, or remove it. Spin–orbit coupling is left out, which may matter with Hg.", "Our own script gets the gap at 0 K, which is Δ and not 2Δ, from the isotropic transition by Mitrović's fit, the coherence length from that gap, and the penetration depth from λ and the plasma energy, as means over directions for a crystal without defects."], "caution": "Some of these results are doubtful; see the notes after them.", "structure": {"cell": {"a": 7.821, "c": 4.04}, "sites": [["La", "3f", 0.4013, 0, 0], ["Pd", "1a", 0, 0, 0], ["Pd", "2d", "1/3", "2/3", 0.5], ["Hg", "3g", 0.7413, 0, 0.5]], "relaxed_in": "r²SCAN", "starting_structure": "a calculated one from the Materials Project"}, "values": {"electron_phonon_coupling_lambda": 0.53, "lambda_by_the_element_that_moves": {"La": 0.18, "Pd": 0.16, "Hg": 0.19}, "three_lowest_branches_share_of_lambda_percent": 18, "most_strongly_coupled_share_of_the_zone_that_gives_half_of_lambda_percent": 45, "superconducting_temperature_K": 0.88, "superconducting_temperature_at_other_mu_star_K": {"0.10": 1.4, "0.16": 0.49}, "superconducting_temperature_anisotropic_K": 0.91, "superconducting_temperature_by_mcmillans_formula_K": 0.99, "superconducting_temperature_by_allen_and_dynes_formula_K": 1.0, "superconducting_gap_meV": 0.14, "london_penetration_depth_nm": 71, "coherence_length_nm": 400, "sommerfeld_coefficient_with_phonon_enhancement_mJ_per_K2_per_mol_of_formula_units": 7.7, "states_of_both_spins_at_fermi_level_per_eV_per_atom": 0.71, "plasma_energy_eV": 3.5, "root_mean_square_fermi_speed_1e6_m_per_s": 0.39, "coupling_weighted_logarithmic_mean_phonon_energy_meV": 8.7, "coupling_weighted_root_mean_square_phonon_energy_meV": 10, "lambda_times_mean_square_phonon_energy_meV2": 54, "phonon_energy_below_which_half_of_lambda_lies_meV": 9.5, "highest_phonon_energy_meV": 17}, "ground_state": {"method": "r²SCAN", "program": "dft", "energy_above_hull_meV_per_atom": 0, "magnetic_order": "none"}, "notes_on_the_results": {"notes": ["The anisotropic transition temperature is from equations that let the gap vary over the Fermi surface, and follow the density of states away from the Fermi level. At a quarter of that temperature, the middle 90% of the states at the Fermi level have gaps of 0.123 to 0.148 meV, a spread of 18% of their mean. With a transition under 1 K, that spread is unsure, and isn't among the values.", "With an eighth of the points on the mesh for the Fermi surface, λ comes out within 1%, and the transition within 0.1 K. The full mesh's density of states is within 3% of the converged one. The phonons' own mesh wasn't refined. At q = (0, 0, 0.5) and q = (0.5, 0, 0.5) in the reciprocal axes of the cell that is given, where a distortion would double the primitive cell, the phonons are merely interpolated, so an instability there could be missed.", "The remaining notes are on the crystal's structure and ground state.", "Learned potentials relaxed some other structures of this formula and put them higher, and DFT didn't calculate them, so one may still be lower."]}, "run_times": {"this_property": ["r²SCAN single point, 2 runs (9 atoms): 13 s (54 k-points) and 62 s (588 k-points) on 4 vCPUs.", "r²SCAN relaxation (9 atoms, 225 k-points, 2 steps): 29 s on 4 vCPUs (Intel Xeon).", "r²SCAN DFPT electron–phonon coupling with its ground state, Boltzmann resistivity and Eliashberg equations (9 atoms, 324 k-points, 12-point q-mesh, 6,144-point fine k- and q-mesh): 21 min on 60 vCPUs (Intel Xeon).", "Together these used 21 vCPU-hours."]}}